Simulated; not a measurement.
{"material": "amorphous SiO₂/largely crystalline HfO₂ with an oxide layer of 50% In and 50% Zr", "family": "dipole layers between amorphous silica and largely crystalline hafnia", "design": {"dopant": "Zr", "codopant": "In", "share": 50}, "added_cations_1e14_per_cm2": {"In": 3.63, "Zr": 3.63}, "method": "Learned potentials made this structure. NEP89 quenched the two films, and PET-MAD relaxed them, and then, with every mass set to 25 u, melted the middle of the stack at 5000 K, held it at 3200 K for 4.5 ps, cooled it to 1400 K in 9 ps and then to 100 K, and relaxed it. r²SCAN at 500 eV (PAW, Γ point, dipole correction) then relaxed it for up to 12 steps, towards 0.12 eV/Å. Atoms tagged 0 stayed where the potentials put them, and those tagged 2 moved as one body. The undoped stacks' and crystalline oxides' values were calculated beforehand in the DFT code, with the same PAW files. A threshold shift is the vacuum step of a blank, which is the same stack with a layer of HfO₂, less this stack's.", "check_against_measurements": "This method missed its check: for six elements, differences between mean shifts were 0.32 V off, where 0.25 was allowed and predicting no change gives 0.44. That supports a large change's direction, and not its size. The other quantities are unchecked. No measured shift was compared for In. No measured shift was compared for Zr.", "limits": "There is no silicon channel, gate metal or fixed charge, and the layer was put at the interface by hand. The potentials have no explicit long-range electrostatics. PET-MAD's energies favour large dipoles more than r²SCAN's do, so it probably exaggerates differences between layers. The slab's free faces can set its gap. The melt's height is fixed by an assumed volume for each oxide, which the added thickness mostly repeats.", "note": "This is one small glass. Its step scatters from glass to glass by 0.6 to 1.2 V, depending on the layer, so only the mean of many is a prediction. A state's shares are as the DFT code divides it among the atoms, and another division would give other shares.", "zero_of_the_shifts": "The blank only adds HfO₂ to HfO₂, which should shift nothing, yet its vacuum step lies 0.26 ± 0.05 V from that of the stack with no layer, for an unknown cause. So the zero of these shifts is unsure by about that much, and those from the blank were mostly more negative than the measured ones. This layer's mean shift is negative from the blank and positive from the stack with no layer, so the calculation doesn't show which way it moves a threshold.", "threshold_shift_of_all_cells_V": {"mean": -0.121, "standard_error": 0.066, "cells": 128, "mean_from_the_stack_with_no_layer": 0.144}, "r2SCAN": {"vacuum_step_hafnia_less_silica_eV": -2.106, "slab_gap_eV": 3.347, "highest_filled_state_shares": {"Si": 0.03, "O": 0.96, "Hf": 0.01, "In": 0.01, "Zr": 0.0}, "lowest_empty_state_shares": {"Si": 0.02, "O": 0.49, "Hf": 0.1, "In": 0.37, "Zr": 0.02}, "threshold_shift_V": 0.733, "largest_force_left_eV_per_angstrom": 0.063, "dopants": {"In": {"effective_coordination_number": 4.94, "oxygen_bond_angstrom": 2.133, "share_of_its_oxygens_on_Si": 0.28, "share_of_its_oxygens_on_Hf": 0.83}, "Zr": {"effective_coordination_number": 5.45, "oxygen_bond_angstrom": 2.109, "share_of_its_oxygens_on_Si": 0.19, "share_of_its_oxygens_on_Hf": 0.9}}, "Si_O_Si_bridges": 41, "oxygens_on_one_Si": 14, "O_O_bonds": 0}, "structure_from_the_learned_potentials": {"cell_angstrom": [10.5, 10.5, 29.0], "elements": "Si Si Si O Si O Si O O O O Si Si Si Si O O Si O Si Si O O Si O Si O O Si O O Si O Si O Si Si O Si Si Si O O O O O O O O Si O O O O Si O O O O O O O O O O O O O O O O O O Hf Hf O O O O O O O O O Hf O O O O O O O O Hf O O O Hf O Hf O O Hf O Hf Hf Hf O O O Hf O O Hf Hf O O Hf O O Hf Hf O O O Hf Hf O O Hf Hf O Hf O O O O Hf Hf O O Hf O O In O O Zr In In O O O O O O O In Zr Zr Zr O O O O O", "tags": "1011110001110111010111011010011010000100011100000101010010010000010101112111121121112221222121112212112211222222221122221121211112112121121212211111111111111111111111", "positions_angstrom": [[1.909, 9.933, 10.475], [4.583, 10.281, 6.146], [4.513, 6.253, 10.53], [0.512, 2.773, 10.998], [5.715, 8.749, 14.645], [8.305, 3.906, 10.108], [7.96, 3.932, 8.532], [3.571, 0.845, 5.388], [2.392, 4.998, 7.65], [1.563, 4.562, 12.742], [5.665, 6.952, 9.625], [9.668, 7.308, 11.996], [2.43, 1.911, 5.905], [1.001, 4.931, 14.254], [4.701, 3.093, 10.558], [3.156, 3.018, 11.081], [4.439, 0.126, 7.749], [3.633, 8.304, 12.697], [9.932, 1.533, 7.405], [8.347, 4.876, 11.374], [10.14, 1.386, 11.006], [2.885, 0.523, 9.745], [4.771, 2.489, 8.927], [1.817, 3.107, 11.996], [5.764, 2.301, 11.501], [3.667, 1.329, 8.551], [3.114, 6.386, 9.75], [2.744, 3.464, 5.477], [8.448, 7.494, 6.703], [8.553, 7.465, 13.203], [1.896, 1.985, 13.148], [3.612, 7.319, 6.434], [2.83, 9.143, 11.559], [7.721, 10.218, 5.965], [0.664, 5.128, 5.785], [2.115, 6.365, 8.482], [6.062, 6.389, 8.172], [9.729, 5.691, 11.638], [2.249, 4.91, 6.026], [8.604, 1.15, 8.258], [9.87, 1.815, 5.801], [4.964, 4.691, 10.603], [1.061, 8.996, 9.423], [9.36, 7.985, 10.541], [9.361, 3.34, 5.464], [0.924, 1.578, 5.336], [7.606, 2.42, 8.073], [9.434, 7.773, 7.981], [8.337, 8.736, 5.663], [10.374, 7.865, 9.28], [4.711, 6.505, 7.312], [2.309, 5.201, 15.186], [7.852, 10.403, 7.578], [9.209, 1.423, 12.353], [9.651, 4.77, 6.207], [9.295, 4.494, 7.78], [0.66, 6.448, 9.156], [6.132, 10.405, 5.62], [3.072, 6.178, 5.377], [0.492, 8.011, 12.539], [4.128, 8.732, 5.847], [7.008, 7.414, 7.397], [8.808, 6.131, 5.873], [6.715, 4.896, 8.162], [2.352, 7.602, 7.443], [7.073, 9.626, 14.762], [8.712, 0.802, 5.222], [0.711, 0.208, 11.242], [2.51, 1.845, 7.532], [9.127, 1.026, 9.783], [4.326, 7.006, 11.96], [8.005, 4.067, 12.768], [8.676, 1.613, 23.705], [3.268, 6.748, 19.622], [0.294, 1.548, 18.256], [4.723, 3.312, 18.144], [2.293, 6.105, 17.828], [8.646, 3.364, 21.751], [4.67, 10.419, 18.198], [7.158, 5.959, 11.506], [0.991, 8.599, 23.778], [4.574, 8.61, 20.068], [9.804, 5.108, 20.085], [7.422, 6.711, 17.599], [4.8, 5.101, 22.235], [8.68, 8.605, 23.714], [8.643, 10.352, 21.759], [9.984, 1.657, 16.335], [5.92, 3.354, 21.938], [3.43, 1.606, 23.717], [8.649, 6.863, 21.749], [1.67, 8.276, 16.418], [0.676, 6.857, 21.949], [5.838, 5.1, 17.966], [7.234, 1.668, 19.672], [2.057, 5.107, 20.068], [3.432, 8.596, 23.705], [7.39, 6.854, 23.331], [7.155, 10.442, 17.399], [10.056, 5.109, 22.236], [7.224, 3.476, 17.456], [9.739, 10.217, 17.906], [7.384, 3.359, 23.331], [3.397, 6.835, 21.757], [8.492, 6.932, 19.593], [3.321, 10.222, 19.671], [10.056, 8.604, 22.248], [3.39, 10.358, 21.76], [3.391, 3.345, 21.751], [3.43, 5.092, 23.711], [10.057, 1.607, 22.243], [0.989, 1.607, 23.773], [0.987, 5.107, 23.769], [7.388, 10.356, 23.339], [5.762, 8.733, 18.067], [4.083, 1.599, 20.133], [0.668, 3.357, 21.952], [2.141, 10.352, 23.348], [6.241, 8.602, 23.763], [0.669, 10.354, 21.965], [8.28, 3.412, 19.689], [7.24, 6.043, 13.498], [6.235, 5.105, 23.76], [2.086, 8.42, 19.527], [8.677, 5.113, 23.702], [0.667, 4.936, 18.541], [8.876, 3.42, 16.138], [7.274, 5.139, 19.629], [4.919, 5.386, 16.235], [2.14, 6.848, 23.342], [0.733, 8.331, 14.499], [1.704, 3.077, 18.485], [4.799, 1.606, 22.241], [7.236, 8.561, 19.464], [6.237, 1.612, 23.764], [9.901, 1.548, 20.076], [9.796, 8.583, 20.103], [4.808, 8.6, 22.238], [3.358, 3.46, 19.645], [5.915, 10.356, 21.954], [0.124, 6.328, 14.56], [2.14, 3.353, 23.34], [5.922, 6.851, 21.94], [4.623, 5.102, 19.971], [8.402, 10.329, 19.647], [7.994, 1.866, 14.839], [10.145, 4.966, 16.72], [9.034, 6.549, 16.286], [7.295, 2.126, 12.846], [0.125, 1.654, 14.038], [4.789, 9.259, 13.39], [9.487, 8.443, 15.94], [2.747, 7.854, 14.024], [4.981, 8.588, 16.107], [7.976, 5.148, 15.226], [10.056, 6.921, 18.206], [5.921, 7.172, 14.294], [5.942, 1.632, 18.032], [3.389, 6.61, 16.084], [0.668, 8.721, 18.113], [8.616, 10.377, 15.852], [4.702, 6.979, 18.154], [10.461, 3.677, 14.603], [9.633, 3.287, 18.232], [1.757, 0.191, 18.477], [10.385, 10.203, 14.546]]}, "structure_after_r2SCAN": {"cell_angstrom": [10.5, 10.5, 29.0], "elements": "Si Si Si O Si O Si O O O O Si Si Si Si O O Si O Si Si O O Si O Si O O Si O O Si O Si O Si Si O Si Si Si O O O O O O O O Si O O O O Si O O O O O O O O O O O O O O O O O O Hf Hf O O O O O O O O O Hf O O O O O O O O Hf O O O Hf O Hf O O Hf O Hf Hf Hf O O O Hf O O Hf Hf O O Hf O O Hf Hf O O O Hf Hf O O Hf Hf O Hf O O O O Hf Hf O O Hf O O In O O Zr In In O O O O O O O In Zr Zr Zr O O O O O", "tags": "1011110001110111010111011010011010000100011100000101010010010000010101112111121121112221222121112212112211222222221122221121211112112121121212211111111111111111111111", "positions_angstrom": [[1.896, 9.922, 10.448], [4.583, 10.281, 6.146], [4.51, 6.226, 10.511], [0.485, 2.732, 10.971], [5.665, 8.706, 14.562], [8.32, 3.832, 10.095], [7.96, 3.932, 8.532], [3.571, 0.845, 5.388], [2.392, 4.998, 7.65], [1.534, 4.548, 12.652], [5.658, 6.948, 9.625], [9.645, 7.229, 11.963], [2.43, 1.911, 5.905], [0.938, 4.854, 14.157], [4.683, 3.079, 10.537], [3.121, 3.02, 11.003], [4.439, 0.126, 7.749], [3.6, 8.26, 12.649], [9.932, 1.533, 7.405], [8.352, 4.805, 11.35], [10.126, 1.343, 10.99], [2.883, 0.51, 9.741], [4.771, 2.489, 8.927], [1.804, 3.09, 11.933], [5.706, 2.26, 11.493], [3.667, 1.329, 8.551], [3.109, 6.373, 9.75], [2.744, 3.464, 5.477], [8.448, 7.494, 6.703], [8.532, 7.364, 13.186], [1.948, 1.99, 13.106], [3.612, 7.319, 6.434], [2.798, 9.089, 11.516], [7.721, 10.218, 5.965], [0.664, 5.128, 5.785], [2.115, 6.365, 8.482], [6.062, 6.389, 8.172], [9.73, 5.618, 11.611], [2.249, 4.91, 6.026], [8.604, 1.15, 8.258], [9.87, 1.815, 5.801], [4.962, 4.672, 10.613], [1.029, 9.011, 9.397], [9.338, 7.942, 10.532], [9.361, 3.34, 5.464], [0.924, 1.578, 5.336], [7.606, 2.42, 8.073], [9.434, 7.773, 7.981], [8.337, 8.736, 5.663], [10.365, 7.858, 9.276], [4.711, 6.505, 7.312], [2.243, 5.087, 15.096], [7.852, 10.403, 7.578], [9.2, 1.371, 12.34], [9.651, 4.77, 6.207], [9.295, 4.494, 7.78], [0.665, 6.452, 9.168], [6.132, 10.405, 5.62], [3.072, 6.178, 5.377], [0.484, 7.917, 12.488], [4.128, 8.732, 5.847], [7.008, 7.414, 7.397], [8.808, 6.131, 5.873], [6.715, 4.896, 8.162], [2.352, 7.602, 7.443], [7.036, 9.557, 14.666], [8.712, 0.802, 5.222], [0.714, 0.184, 11.254], [2.51, 1.845, 7.532], [9.116, 0.979, 9.777], [4.324, 6.968, 11.946], [7.941, 4.0, 12.723], [8.548, 1.491, 23.536], [3.158, 6.625, 19.455], [0.212, 1.462, 18.104], [4.632, 3.203, 17.977], [2.228, 5.947, 17.685], [8.518, 3.242, 21.582], [4.58, 10.312, 18.054], [7.185, 5.917, 11.423], [0.863, 8.477, 23.61], [4.469, 8.488, 19.898], [9.692, 4.98, 19.926], [7.348, 6.641, 17.463], [4.672, 4.979, 22.066], [8.551, 8.484, 23.546], [8.515, 10.23, 21.59], [9.988, 1.588, 16.162], [5.792, 3.233, 21.77], [3.302, 1.484, 23.548], [8.521, 6.741, 21.581], [1.624, 8.158, 16.343], [0.548, 6.736, 21.781], [5.751, 4.993, 17.799], [7.104, 1.578, 19.515], [1.948, 4.989, 19.929], [3.304, 8.474, 23.536], [7.262, 6.732, 23.162], [7.089, 10.315, 17.302], [9.928, 4.988, 22.068], [7.135, 3.372, 17.316], [9.634, 10.162, 17.759], [7.256, 3.237, 23.162], [3.269, 6.713, 21.588], [8.394, 6.81, 19.424], [3.219, 10.108, 19.501], [9.928, 8.482, 22.079], [3.262, 10.236, 21.592], [3.263, 3.224, 21.582], [3.302, 4.97, 23.542], [9.928, 1.485, 22.074], [0.861, 1.485, 23.605], [0.858, 4.985, 23.6], [7.259, 10.234, 23.17], [5.676, 8.609, 17.96], [3.966, 1.487, 19.971], [0.54, 3.235, 21.784], [2.013, 10.231, 23.18], [6.112, 8.48, 23.594], [0.541, 10.232, 21.796], [8.171, 3.301, 19.518], [7.157, 5.979, 13.406], [6.107, 4.984, 23.592], [1.991, 8.298, 19.361], [8.548, 4.992, 23.533], [0.577, 4.819, 18.392], [8.79, 3.326, 15.972], [7.169, 5.035, 19.467], [4.876, 5.279, 16.053], [2.011, 6.727, 23.173], [0.704, 8.254, 14.432], [1.617, 2.968, 18.319], [4.671, 1.484, 22.072], [7.14, 8.441, 19.364], [6.109, 1.49, 23.595], [9.787, 1.456, 19.919], [9.697, 8.483, 19.927], [4.68, 8.478, 22.07], [3.265, 3.344, 19.471], [5.787, 10.234, 21.786], [0.076, 6.254, 14.49], [2.012, 3.231, 23.171], [5.794, 6.729, 21.772], [4.516, 4.987, 19.81], [8.274, 10.239, 19.476], [7.887, 1.779, 14.782], [10.081, 4.855, 16.573], [8.997, 6.454, 16.145], [7.266, 2.047, 12.779], [0.186, 1.559, 13.96], [4.724, 9.247, 13.339], [9.462, 8.369, 15.89], [2.721, 7.775, 13.97], [4.926, 8.534, 16.009], [7.895, 5.071, 15.123], [9.981, 6.795, 18.071], [5.871, 7.138, 14.21], [5.857, 1.52, 17.832], [3.336, 6.501, 15.953], [0.547, 8.634, 17.988], [8.579, 10.292, 15.741], [4.605, 6.856, 17.985], [10.38, 3.606, 14.444], [9.528, 3.171, 18.064], [1.644, 0.076, 18.341], [10.35, 10.11, 14.45]]}, "run_times": ["melt and quench of 2 cells with the learned potential PET-MAD, 64 runs (166 atoms): 2,356 to 4,833 s each on 4 vCPUs (AMD EPYC, Intel Xeon).", "r²SCAN relaxation, 128 runs (166 atoms): 92 to 1,070 s each on 16 vCPUs (AMD EPYC, Intel Xeon).", "HSE06 single point, 4 runs (166 atoms): 469 to 972 s each on 16 vCPUs (AMD EPYC, Intel Xeon)."]}